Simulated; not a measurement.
{"formula": "LaRuGe", "space_group": "P4/nmm", "property": "plasma frequency and Fermi velocity", "method": {"name": "r²SCAN", "program": "The DFT code and BoltzTraP2 26.3.1", "known_error": "In our tests on 28 metals, its plasma frequencies missed the measured ones by 13% in the median and were mostly too high, most of all in the magnets Fe and FeSn, at 1.7 and 2.6 times the measured."}, "notes": ["BoltzTraP2 interpolated the bands from 160 irreducible k-points. The sums over the Fermi surface are at 300 K, without spin–orbit coupling. The plasma frequency is Drude's, unscreened. All electrons are taken to have one mean free path λ, which isn't calculated. Correlations that make electrons heavier are left out."], "values": {"plasma_frequency_eV": 3.2, "rms_fermi_velocity_1e5_m_per_s": 3.23, "resistivity_times_mean_free_path_1e-16_ohm_m2": 16.4, "lowest_plasma_frequency_eV": 3.03, "highest_plasma_frequency_eV": 3.5, "resistivity_times_mean_free_path_along_best_axis_1e-16_ohm_m2": 13.5, "resistivity_times_mean_free_path_along_worst_axis_1e-16_ohm_m2": 18.4}, "structure": {"origin_choice": 2, "cell": {"a": 4.338, "c": 7.077}, "sites": [["La", "2c", 0.25, 0.25, 0.3073], ["Ru", "2a", 0.75, 0.25, 0], ["Ge", "2c", 0.25, 0.25, 0.8193]], "relaxed_in": "r²SCAN", "starting_structure": "a calculated one from the Materials Project"}, "ground_state": {"method": "r²SCAN", "program": "dft", "energy_above_hull_meV_per_atom": 0, "magnetic_order": "none"}, "notes_on_the_results": {"notes": ["The plasma frequency is 3.03 eV in the ab plane and 3.50 along c, with a root mean square of 3.20.", "The resistivity times λ is 18.4 × 10⁻¹⁶ Ω m² in the ab plane and 13.5 along c, with a harmonic mean of 16.4."]}, "run_times": {"this_property": ["r²SCAN single point with band energies, 2 runs (6 atoms, 384 k-points): 7 s (bands at 72 k-points) and 15 s (bands at 160 k-points) on 4 vCPUs (AMD EPYC).", "r²SCAN single point with band energies (6 atoms, 384 k-points, bands at 320 k-points): 11 s on 16 vCPUs (Intel Xeon).", "BoltzTraP2, band interpolation and Boltzmann transport, 2 runs (6 atoms, 7 bands): 3 s (72 irreducible k-points) and 3 s (160 irreducible k-points) on 4 vCPUs (Intel Xeon).", "Together these used 4.8 vCPU-minutes."]}}